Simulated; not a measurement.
{"formula": "Fe2Ni3", "space_group": "Fdd2", "property": "magnetic ground state among collinear orders", "method": {"name": "r²SCAN", "program": "dft", "known_error": "On metals of V to Ni other than oxides and halides in our tests, it told rightly whether a magnet has a net moment or is an antiferromagnet in 82 of 96, made strong magnets' net moments 14% too large on average, and gave moments to 13 of 22 that have no magnetic order. Its competing phases and elements may have used any of our builds. Put on one zero, their energies agreed within 0.13 meV per atom in nine of ten, but about one magnetic run in fifty ended in another state."}, "notes": ["The moments are spins alone, and a site's is that within a sphere whose radius is about 0.4 of its atom's shortest bond.", "A label such as Ni1 counts that element's sites, in the structure's order.", "Moments that are too large can reverse the polarisation's sign, as they do in iron.", "r²SCAN puts the magnetic metals Cr, Fe and Co too low in energy beside many of their compounds, so one that has been made can seem unstable, most of all where that element is among its competing phases.", "In our tests r²SCAN made most magnetic metals' net moments too large, a few by over half. A weak moment can be several times too large, and even a large one may not be real."], "caution": "Some of these results are doubtful; see the notes after them.", "structure": {"cell": {"a": 8.454, "b": 11.992, "c": 4.428}, "sites": [["Fe", "16b", 0.0291, 0.1983, 0], ["Ni", "8a", 0, 0, 0.0578], ["Ni", "16b", 0.0457, 0.1013, 0.5313]], "relaxed_in": "r²SCAN", "starting_structure": "a calculated one from the Alexandria database"}, "values": {"magnetic_order": "ferromagnetic", "kind_of_order_is_decided_in_this_method": true, "net_moment_μB_per_formula_unit": 8.18, "magnetisation_T": 1.7, "site_moments_μB": {"Fe": 3.07, "Ni1": 0.81, "Ni2": 0.83}, "spin_polarisation_at_fermi_level_percent": -54, "list_of_orders": [{"order": "parallel spins", "energy_meV_per_magnetic_atom": 0}, {"order": "spins opposed in none of the Fe–Fe pairs at 2.59 Å and half at 2.96 Å", "energy_meV_per_magnetic_atom": 113}, {"order": "spins opposed in half of the Fe–Fe pairs at 2.59 Å and 3/4 at 2.96 Å", "energy_meV_per_magnetic_atom": 113}, {"order": "spins opposed in all of the Fe–Fe pairs at 2.59 Å and half at 2.96 Å", "energy_meV_per_magnetic_atom": 119}]}, "measured": ["Measured on Fe0.4Ni0.6 (alloy, Fm-3m): saturation moment per atom 1.45 μB.", "Measured on Fe0.4Ni0.6 (alloy, Fm-3m): saturation moment per atom 1.5 μB (magnetisation)."], "ground_state": {"method": "r²SCAN", "program": "dft", "energy_above_hull_meV_per_atom": 95}, "notes_on_the_results": {"notes": ["By their coarse meshes of k-points, the list's energies can be several meV off.", "The polarisation is averaged over about 0.1 eV, and is negative since it favours the minority spin.", "Another structure of this formula, one from Alexandria in space group C2/m, lies 54 meV per atom below the crystal.", "This is the lowest state found from 12 collinear starts. The list's distances and energies, per Fe or Ni atom, are from rougher runs with fewer k-points, on the structure relaxed from parallel spins. One opposed order ends in a cell of another shape, which differs from this one by a strain of up to 10%, and lies 43 meV per Fe or Ni atom above this state. That isn't a coupling of the spins. The list leaves out further states, from +123 up."]}}